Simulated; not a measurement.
{"material": "HfO2 with Zr on 75% of the cation sites, stress-free", "wanted": "its permittivity, stiffness and piezoelectric constants", "series": ["HfO2 with n Zr on cation sites, in a cell of 32 formula units, stress-free: the number n changes", "HfO2 with 24 Zr on cation sites, in a cell of 32 formula units, stress-free: the dopants' arrangement changes"], "method": "Plane-wave PAW DFT in our DFT code, at 0 K, in a neutral periodic cell of 32 formula units, Zr24Hf8O64, with a smooth cutoff centred at 570 eV (510 in HSE06). Structures were searched with the learned potential PET-MAD, and relaxed on the forces of r²SCAN+rVV10. The cations are in one fixed quasi-random arrangement. The search for the tetragonal phase leans against forms in which Hf and Zr lose their eighth bond, so such a form can lie lower. The cell's edges are relaxed and its angles held, but for the monoclinic one. Values in r²SCAN, PBEsol, LDA and HSE06 are each relaxed again in that functional, on its own lattice. Gaps are between the last filled and the first empty level on four k-points that include Γ, after a search for lower electronic states. Optical permittivities and Born charges are by perturbation theory, on k-points that our DFT code refines. The ions' harmonic response, the stiffness and the Berry phases are by finite differences on the k-point (¼, ¼, ¼), and in HSE06 on those four points.", "definitions": "Permittivities are relative and at fixed strain, stiffnesses are at fixed field, and piezoelectric constants are the proper ones. All are those of one domain, with no part from moving walls, hopping defects or a change of phase. Axes 1, 2 and 3 are x, y and z, which lie along or near each cell's a, b and c. In the polar phase a is the long axis, and c points along the polarisation as counted from the fluorite structure. The tetragonal phase has a cell like the fluorite's, and its fourfold axis is that of its largest shift, which is usually a. d33f is along c, with the plane across it clamped. A mean is a third of the trace. The effective polar frequency is that at which one vibration with all the Born charges' strength would give the ions' part of the permittivity. The shifts are means along axis 3, for a field or a strain along it, and linearity is tested only there. Coordinations are Hoppe's effective ones.", "known_errors": ["Mean errors of r²SCAN+rVV10 against measurements at room temperature, with marks that were set beforehand: monoclinic and polar fluorites' static permittivity, 17% on 4 values (mark 25%); bulk yttria-stabilised zirconia's static permittivity, 21% on 4 values (mark 20%) and 44% on 1 change with doping, which misses; doped tetragonal and cubic films' static permittivity, 41% on 6 values (mark 25%), which misses; yttria-stabilised zirconia's optical permittivity, 9% on 1 value (mark 10%).", "For HfO2 and its alloys alone, the sizes were off by these amounts: static permittivity −31 to +145% (8 values).", "For ZrO2 and its alloys alone, the sizes were off by these amounts: static permittivity −11 to +27% (6 values); optical permittivity +9% (1 value).", "Laboratories differ by up to about half on these permittivities. Stiffnesses, piezoelectric constants, strained films and uncompensated vacancies weren't checked against measurements.", "Against denser k-meshes, in one or two doped cells, the semilocal permittivities, stiffnesses and e33 moved by 0.2% at most, and the shears' e by under 2%, but the one k-point splits tetragonal HfO2's two equal principal values by up to 6%.", "In 16 polar cells VASP, along our DFT code's patterns of shifts, differed on average by 2.9% in the ions' part of ε33, 3.7% in e33 and 0.6% in C33.", "In 3 doped hafnias, the standard deviation between two or three quasi-random arrangements was 0 to 2% in the monoclinic phase's mean static permittivity, 1 to 5% in the polar one's, 18 to 39% in the tetragonal one's and 7 to 43% in e33.", "In 5 doped zirconias, the standard deviation between two or three quasi-random arrangements was 0 to 1% in the monoclinic phase's mean static permittivity, 1 to 10% in the polar one's, 2 to 7% in the tetragonal one's and 3 to 32% in e33."], "phases": {"polar orthorhombic (Pca2₁)": {"mean_static_permittivity": {"r²SCAN+rVV10": 23.9, "r²SCAN": 24.7, "PBEsol": 25.3, "LDA": 23.6, "HSE06": 23.7}, "static_permittivity_11_22_33": {"r²SCAN+rVV10": [20.7, 25.9, 25.2], "r²SCAN": [21.2, 26.9, 26.0], "PBEsol": [22.0, 27.9, 26.0], "LDA": [20.7, 26.0, 24.2], "HSE06": [20.3, 25.7, 25.0]}, "mean_optical_permittivity": {"r²SCAN+rVV10": 4.98, "r²SCAN": 4.96, "PBEsol": 5.43, "LDA": 5.42, "HSE06": 4.62}, "e33_C_per_m2": {"r²SCAN+rVV10": -1.59, "r²SCAN": -1.43, "PBEsol": -1.5, "LDA": -1.69, "HSE06": -1.38}, "e31_C_per_m2": {"r²SCAN+rVV10": -1.63, "r²SCAN": -1.91, "PBEsol": -1.55, "LDA": -1.22, "HSE06": -1.96}, "e32_C_per_m2": {"r²SCAN+rVV10": -1.77, "r²SCAN": -1.77, "PBEsol": -1.68, "LDA": -1.62, "HSE06": -1.69}, "e15_C_per_m2": {"r²SCAN+rVV10": -0.25, "r²SCAN": -0.3, "PBEsol": -0.25, "LDA": -0.18, "HSE06": -0.32}, "e24_C_per_m2": {"r²SCAN+rVV10": 0.71, "r²SCAN": 0.71, "PBEsol": 0.76, "LDA": 0.76, "HSE06": 0.62}, "d33_pm_per_V": {"r²SCAN+rVV10": -2.5, "r²SCAN": -1.8, "PBEsol": -2.4, "LDA": -3.2, "HSE06": -1.7}, "d31_pm_per_V": {"r²SCAN+rVV10": -2.4, "r²SCAN": -3.7, "PBEsol": -2.3, "LDA": -0.9, "HSE06": -4.1}, "d32_pm_per_V": {"r²SCAN+rVV10": -2.7, "r²SCAN": -2.6, "PBEsol": -2.7, "LDA": -2.6, "HSE06": -2.2}, "d15_pm_per_V": {"r²SCAN+rVV10": -2.7, "r²SCAN": -3.5, "PBEsol": -2.9, "LDA": -1.9, "HSE06": -3.7}, "d24_pm_per_V": {"r²SCAN+rVV10": 7.8, "r²SCAN": 8.0, "PBEsol": 9.0, "LDA": 8.5, "HSE06": 6.7}, "d33f_pm_per_V": {"r²SCAN+rVV10": -4.15, "r²SCAN": -3.68, "PBEsol": -4.05, "LDA": -4.45, "HSE06": -3.43}, "C11_C22_C33_GPa": {"r²SCAN+rVV10": [388, 397, 383], "r²SCAN": [365, 395, 388], "PBEsol": [375, 382, 370], "LDA": [412, 401, 381], "HSE06": [363, 410, 402]}, "C23_C13_C12_GPa": {"r²SCAN+rVV10": [129, 113, 151], "r²SCAN": [128, 105, 140], "PBEsol": [127, 114, 149], "LDA": [135, 131, 169], "HSE06": [132, 103, 139]}, "C44_C55_C66_GPa": {"r²SCAN+rVV10": [91, 93, 131], "r²SCAN": [89, 87, 126], "PBEsol": [84, 87, 125], "LDA": [89, 96, 135], "HSE06": [92, 86, 126]}, "Hill_bulk_and_shear_moduli_GPa": {"r²SCAN+rVV10": [217, 113], "r²SCAN": [210, 110], "PBEsol": [212, 106], "LDA": [229, 113], "HSE06": [213, 112]}, "gap_eV": {"r²SCAN+rVV10": 4.47, "r²SCAN": 4.47, "PBEsol": 3.94, "LDA": 3.96, "HSE06": 5.65}, "lattice_constants_A": {"r²SCAN+rVV10": [5.26, 5.05, 5.073], "r²SCAN": [5.277, 5.061, 5.088], "PBEsol": [5.25, 5.042, 5.063], "LDA": [5.206, 5.007, 5.022], "HSE06": [5.262, 5.051, 5.078]}, "what_explains_them_in_r²SCAN+rVV10": {"volume_per_cation_site_A3": 33.69, "density_g_per_cm3": 7.148, "by_element": {"Zr": {"coordination": 6.8, "bond_A": 2.146, "bader_charge_e": 2.69, "mean_born_charge_e": 5.36, "shift_against_O_pm_per_MV_per_cm": 0.83, "shift_against_O_pm_per_percent_of_strain": -1.17}, "Hf": {"coordination": 6.8, "bond_A": 2.134, "bader_charge_e": 2.73, "mean_born_charge_e": 5.26, "shift_against_O_pm_per_MV_per_cm": 0.76, "shift_against_O_pm_per_percent_of_strain": -1.09}, "O": {"coordination": 3.4, "bond_A": 2.142, "bader_charge_e": -1.35, "mean_born_charge_e": -2.67}}, "anions'_mean_polar_shift_A": 0.289, "effective_polar_frequency_per_cm": 309, "ions'_part_of_the_permittivity_33": {"linear": 20.3, "between fields of ±1 MV/cm": 20.3}, "with_the_ions_clamped": {"e33_C_per_m2": 0.65, "C33_GPa": 431}, "ions'_part_of_e33_C_per_m2": {"linear": -2.24, "between strains of ±0.5%": -2.24}}}, "tetragonal (P4₂/nmc)": {"mean_static_permittivity": {"r²SCAN+rVV10": 53.4, "r²SCAN": 65.1, "PBEsol": 56.5, "LDA": 42.8, "HSE06": 56.8}, "static_permittivity's_principal_values": {"r²SCAN+rVV10": [17.9, 70.4, 72.1], "r²SCAN": [17.7, 87.2, 90.2], "PBEsol": [19.2, 74.0, 76.2], "LDA": [19.7, 53.8, 54.8], "HSE06": [18.0, 76.1, 76.2]}, "mean_optical_permittivity": {"r²SCAN+rVV10": 5.02, "r²SCAN": 4.99, "PBEsol": 5.49, "LDA": 5.5, "HSE06": 4.67}, "Hill_bulk_and_shear_moduli_GPa": {"r²SCAN+rVV10": [199, 77]}, "gap_eV": {"r²SCAN+rVV10": 4.7, "r²SCAN": 4.71, "PBEsol": 4.12, "LDA": 4.06, "HSE06": 5.85}, "lattice_constants_A": {"r²SCAN+rVV10": [5.195, 5.073, 5.073], "r²SCAN": [5.22, 5.084, 5.084], "PBEsol": [5.176, 5.063, 5.063], "LDA": [5.109, 5.024, 5.024], "HSE06": [5.197, 5.07, 5.07]}, "share_of_Hf_and_Zr_with_eight_bonds_of_those_that_vacancies_allow": {"r²SCAN+rVV10": 1.0, "r²SCAN": 1.0, "PBEsol": 1.0, "LDA": 1.0, "HSE06": 1.0}, "what_explains_them_in_r²SCAN+rVV10": {"volume_per_cation_site_A3": 33.42, "density_g_per_cm3": 7.207, "by_element": {"Zr": {"coordination": 6.7, "bond_A": 2.155, "bader_charge_e": 2.7, "mean_born_charge_e": 5.43, "shift_against_O_pm_per_MV_per_cm": 2.55}, "Hf": {"coordination": 6.6, "bond_A": 2.143, "bader_charge_e": 2.74, "mean_born_charge_e": 5.35, "shift_against_O_pm_per_MV_per_cm": 2.8}, "O": {"coordination": 3.3, "bond_A": 2.152, "bader_charge_e": -1.35, "mean_born_charge_e": -2.7}}, "anions'_mean_tetragonal_shift_along_a_b_c_A": [0.26, 0.0, 0.0], "effective_polar_frequency_per_cm": 195, "ions'_part_of_the_permittivity_33": {"linear": 66.0, "between fields of ±1 MV/cm": 65.7}}}, "monoclinic (P2₁/c)": {"mean_static_permittivity": {"r²SCAN+rVV10": 19.1, "r²SCAN": 19.5, "PBEsol": 20.0, "LDA": 19.0, "HSE06": 18.6}, "static_permittivity's_principal_values": {"r²SCAN+rVV10": [15.6, 20.0, 21.8], "r²SCAN": [16.0, 20.3, 22.1], "PBEsol": [16.4, 20.8, 22.9], "LDA": [15.5, 19.7, 21.7], "HSE06": [15.7, 19.2, 21.0]}, "mean_optical_permittivity": {"r²SCAN+rVV10": 4.82, "r²SCAN": 4.78, "PBEsol": 5.22, "LDA": 5.22, "HSE06": 4.45}, "Hill_bulk_and_shear_moduli_GPa": {"r²SCAN+rVV10": [175, 96]}, "gap_eV": {"r²SCAN+rVV10": 4.22, "r²SCAN": 4.21, "PBEsol": 3.64, "LDA": 3.65, "HSE06": 5.36}, "lattice_constants_A": {"r²SCAN+rVV10": [5.282, 5.118, 5.22], "r²SCAN": [5.321, 5.143, 5.214], "PBEsol": [5.289, 5.12, 5.202], "LDA": [5.234, 5.076, 5.171], "HSE06": [5.318, 5.144, 5.191]}, "what_explains_them_in_r²SCAN+rVV10": {"angles_deg": [90.0, 90.0, 99.2], "volume_per_cation_site_A3": 34.83, "density_g_per_cm3": 6.915, "by_element": {"Zr": {"coordination": 6.7, "bond_A": 2.141, "bader_charge_e": 2.68, "mean_born_charge_e": 5.28, "shift_against_O_pm_per_MV_per_cm": 0.55}, "Hf": {"coordination": 6.8, "bond_A": 2.13, "bader_charge_e": 2.72, "mean_born_charge_e": 5.21, "shift_against_O_pm_per_MV_per_cm": 0.53}, "O": {"coordination": 3.4, "bond_A": 2.139, "bader_charge_e": -1.35, "mean_born_charge_e": -2.63}}, "effective_polar_frequency_per_cm": 349, "ions'_part_of_the_permittivity_33": {"linear": 15.1, "between fields of ±1 MV/cm": 15.1}}}}, "changes": {"from": "HfO2, stress-free", "the polar phase's mean static permittivity": {"r²SCAN+rVV10": 3.0, "r²SCAN": 3.1, "PBEsol": 3.0, "LDA": 2.5, "HSE06": 2.9, "methods_agree_on_the_sign": "yes"}, "the polar phase's e33, in C/m²": {"r²SCAN+rVV10": -0.19, "r²SCAN": -0.16, "PBEsol": -0.16, "LDA": -0.22, "HSE06": -0.08, "methods_agree_on_the_sign": "yes"}, "the polar phase's d33 with its plane clamped, in pm/V": {"r²SCAN+rVV10": -0.73, "r²SCAN": -0.58, "PBEsol": -0.63, "LDA": -0.81, "HSE06": -0.32, "methods_agree_on_the_sign": "yes"}, "the tetragonal phase's mean static permittivity": {"r²SCAN+rVV10": -26.2, "r²SCAN": -57.0, "PBEsol": -28.9, "LDA": -13.4, "HSE06": -24.5, "methods_agree_on_the_sign": "yes"}, "the monoclinic phase's mean static permittivity": {"r²SCAN+rVV10": 1.8, "r²SCAN": 1.9, "PBEsol": 1.8, "LDA": 1.5, "HSE06": 1.6, "methods_agree_on_the_sign": "yes"}}, "r²SCAN+rVV10_structure_of_the_polar_phase": {"cell_A": [[10.521, 0.0, 0.0], [0.0, 10.101, 0.0], [0.0, 0.0, 10.146]], "fractional_positions": {"Zr": "0.9838 0.9919 0.9996; 0.9846 0.9915 0.5008; 0.0153 0.7585 0.7502; 0.9844 0.4909 0.0008; 0.9843 0.4919 0.4996; 0.0151 0.2585 0.2501; 0.7655 0.9914 0.2498; 0.7344 0.7585 0.0005; 0.7345 0.7583 0.4995; 0.7657 0.4908 0.7507; 0.7347 0.2586 0.5003; 0.4847 0.9908 0.5003; 0.5157 0.7592 0.7503; 0.4847 0.4916 0.0003; 0.4845 0.4922 0.4993; 0.5155 0.2580 0.7501; 0.5159 0.2584 0.2496; 0.2653 0.9913 0.7506; 0.2659 0.9909 0.2504; 0.2343 0.7585 0.0008; 0.2655 0.4918 0.7497; 0.2654 0.4921 0.2504; 0.2347 0.2583 0.0000; 0.2346 0.2586 0.5003", "Hf": "0.0157 0.7589 0.2501; 0.0157 0.2589 0.7500; 0.7661 0.9916 0.7500; 0.7657 0.4912 0.2494; 0.7336 0.2582 0.9992; 0.4843 0.9908 0.9999; 0.5161 0.7588 0.2498; 0.2338 0.7591 0.4996", "O": "0.8653 0.8564 0.8742; 0.8833 0.8561 0.6249; 0.8671 0.8548 0.3738; 0.8839 0.8550 0.1248; 0.9339 0.5893 0.8194; 0.8162 0.5896 0.5691; 0.9327 0.5902 0.3173; 0.8146 0.5886 0.0690; 0.8665 0.3535 0.8746; 0.8845 0.3551 0.6249; 0.8655 0.3568 0.3741; 0.8823 0.3550 0.1244; 0.9337 0.0896 0.8170; 0.8149 0.0890 0.5694; 0.9338 0.0897 0.3195; 0.8162 0.0903 0.0684; 0.6166 0.8961 0.8746; 0.6343 0.8951 0.6250; 0.6159 0.8933 0.3742; 0.6325 0.8947 0.1244; 0.6837 0.6603 0.8192; 0.5661 0.6610 0.5686; 0.6829 0.6597 0.3172; 0.5648 0.6612 0.0694; 0.6168 0.3934 0.8751; 0.6339 0.3946 0.6244; 0.6169 0.3952 0.3735; 0.6348 0.3938 0.1243; 0.6846 0.1600 0.8187; 0.5654 0.1608 0.5683; 0.6839 0.1600 0.3189; 0.5668 0.1597 0.0674; 0.3668 0.8561 0.8755; 0.3828 0.8548 0.6242; 0.3664 0.8537 0.3746; 0.3848 0.8554 0.1249; 0.4343 0.5896 0.8185; 0.3156 0.5905 0.5676; 0.4336 0.5904 0.3174; 0.3152 0.5890 0.0681; 0.3661 0.3558 0.8741; 0.3838 0.3562 0.6241; 0.3663 0.3557 0.3741; 0.3839 0.3555 0.1242; 0.4342 0.0892 0.8200; 0.3160 0.0894 0.5690; 0.4342 0.0890 0.3187; 0.3168 0.0885 0.0679; 0.1162 0.8942 0.8748; 0.1343 0.8936 0.6244; 0.1162 0.8932 0.3751; 0.1332 0.8936 0.1255; 0.1837 0.6603 0.8194; 0.0665 0.6608 0.5685; 0.1827 0.6608 0.3197; 0.0651 0.6603 0.0707; 0.1155 0.3936 0.8743; 0.1332 0.3938 0.6250; 0.1161 0.3941 0.3746; 0.1335 0.3940 0.1246; 0.1831 0.1607 0.8180; 0.0654 0.1605 0.5701; 0.1838 0.1598 0.3190; 0.0663 0.1601 0.0689"}}, "run_times": ["one phase's search with PET-MAD, and its r²SCAN+rVV10 relaxations in our DFT code, 3 runs (96 atoms): 78 to 91 s each on 4 vCPUs (AMD EPYC).", "one phase's search with PET-MAD, and its r²SCAN+rVV10 relaxations in our DFT code, 3 runs (96 atoms): 62 to 83 s each on 8 vCPUs (AMD EPYC).", "r²SCAN+rVV10 relaxations and responses to fields and strains, for 3 phases, in our DFT code (96 atoms): 3,787 s on 8 vCPUs (AMD EPYC).", "the phases relaxed again in r²SCAN, in our DFT code, with steps from PET-MAD (96 atoms): 174 s on 4 vCPUs (AMD EPYC).", "r²SCAN relaxations and responses to fields and strains, for 3 phases, in our DFT code (96 atoms): 2,036 s on 8 vCPUs (AMD EPYC).", "the phases relaxed again in PBEsol, in our DFT code, with steps from PET-MAD (96 atoms): 145 s on 4 vCPUs (AMD EPYC).", "PBEsol relaxations and responses to fields and strains, for 3 phases, in our DFT code (96 atoms): 1,588 s on 8 vCPUs (AMD EPYC).", "the phases relaxed again in LDA, in our DFT code, with steps from PET-MAD (96 atoms): 154 s on 4 vCPUs (AMD EPYC).", "LDA relaxations and responses to fields and strains, for 3 phases, in our DFT code (96 atoms): 1,398 s on 8 vCPUs (AMD EPYC).", "HSE06 relaxations and responses to fields and strains, for 3 phases, in our DFT code (96 atoms): 381 s on one H200."]}